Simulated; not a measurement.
{"formula": "Sr2Bi", "space_group": "I4/mmm", "property": "optical response and colour of a metal", "method": {"name": "r²SCAN+rVV10", "program": "dft", "known_error": "In our tests on 21 metals, its reflectance near 633 nm missed the measured one by 4 percentage points in the median, but by 19 to 28 in copper, TiN and AuAl₂, and in an earlier test by 38 in VN."}, "notes": ["The spectrum is that of independent particles, without local fields or spin–orbit coupling. The free electrons' damping isn't calculated, but taken as 0.1 eV. The transitions between bands are smeared by 0.1 eV, and their lifetimes, which would smooth peaks and dips, are left out.", "A reflectance is a flat surface's at normal incidence, and the colour is that of its mirror reflection in daylight. They and ε are means over polarisations. The film is free-standing and has that mean ε, and the sunlight is AM1.5G. The sphere is far smaller than the wavelength, and a value for a range is a mean over photon energy."], "caution": "Some of these results are doubtful; see the notes after them.", "structure": {"cell": {"a": 5.083, "c": 17.988}, "sites": [["Sr", "4c", 0, 0.5, 0], ["Sr", "4e", 0, 0, 0.1771], ["Bi", "4e", 0, 0, 0.3646]], "relaxed_in": "r²SCAN+rVV10", "starting_structure": "a calculated one from the Materials Project"}, "values": {"unscreened_plasma_energy_of_free_electrons_eV": null, "polarisation_of_plasmon_and_onset": "none, as they are those of the mean ε", "lowest_plasmon_eV": null, "interband_onset_eV": null, "reflectance_percent": {"450 nm": 47, "550 nm": 36, "633 nm": 31, "650 nm": 31}, "permittivity_at_633_nm": {"ε1": 11, "ε2": 4.8}, "interband_ε2": {"0.5 eV": 2.5, "0.75 eV": 2.7, "1 eV": 3.0, "1.25 eV": 3.5, "1.5 eV": 4.6, "2 eV": 4.7, "3 eV": 15, "5 eV": 6.3}, "colour_CIELAB": {"L*": 66, "a*": -1, "b*": -12, "C*": 12}, "sunlight_absorbed_by_an_opaque_piece_percent": 66, "daylight_through_a_10_nm_film_percent": 44, "width_of_hyperbolic_range_eV": 0.06, "absorption_of_a_small_sphere_in_water_um2_per_um3": {"400 to 700 nm": 8.4, "700 to 1350 nm": 2.7}, "mean_interband_ε2_from_800_to_2500_nm": 3.3}, "ground_state": {"method": "r²SCAN+rVV10", "program": "dft", "energy_above_hull_meV_per_atom": 25, "magnetic_order": "none"}, "notes_on_the_results": {"notes": ["In this method it is a semimetal, whose few free carriers depend on how the Fermi level is smeared. Their plasma energy comes out about 1.1 eV (1.3 across c and 0.4 along c), which is too rough to count as a value, and the plasmon gets none either.", "Up to 8 eV, the mean ε₂ of the transitions between bands has a local peak of 18 at 2.8 eV. It is already over 1 at 0.3 eV, the lowest energy that is looked at, so no onset is given.", "The absorption of a small sphere of it in water has no strong, clear peak between 0.5 and 5 eV, but rises to 69 μm² per μm³ by 5 eV. The sphere's plasmon needs ε₁ near −3.5 and a small ε₂.", "From 0.3 eV, the lowest energy that is looked at, to 0.36 eV the crystal is hyperbolic: ε₁ is negative for one polarisation and positive for another, and in both larger in size than ε₂. The loss matters least at 0.30 eV, where ε is −14 + 9.7i across c and 11 + 4.6i along c. Its upper end is set by the negative ε₁, where ε is −5.1 + 5.5i across c."]}, "run_times": {"this_property": ["r²SCAN+rVV10 single point with independent-particle optics (6 atoms, 243 k-points, 82 empty bands): 2.8 min on 4 vCPUs (AMD EPYC)."]}}